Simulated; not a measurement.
{"formula": "Zn4B6O12S", "space_group": "I-43m", "property": "Seebeck coefficient against doping and temperature", "of": {"carriers": "holes"}, "method": {"name": "Boltzmann equation at a constant relaxation time, on HSE06's bands with spin–orbit coupling", "program": "The DFT code and BoltzTraP2 26.3.1", "known_error": "In our only tests with gaps over 1 eV in r²SCAN, on three oxides and TiCoSb, whose gaps reach 2.2 eV, it fell short of all 14 measured coefficients, typically by a third. Our tests had bands that were fitted to HSE06's levels at fewer k-points."}, "notes": ["Each mass is that of one parabolic band with as many holes and the same conductivity or Seebeck coefficient.", "While one sign of carrier conducts, the coefficient depends on how the relaxation time changes with energy, and not on its length. The second set of values has scattering in proportion to the density of states, which in doped crystals missed measurements by more, nearly always falling short, and sometimes had the wrong sign.", "Doping only moves the Fermi level in the static crystal's bands, which is crude at 10²¹ per cm³. Phonon drag and polarons are left out, and whether the crystal can be so doped or so heated isn't calculated.", "The remaining notes are on the crystal's structure and ground state.", "The gap in r²SCAN is typically 20 to 30% too narrow, by our tests."], "caution": "Some of these results are doubtful; see the notes after them.", "values": {"net_doping_per_cm3": [1e+18, 1e+19, 1e+20, 1e+21], "seebeck_coefficient_microvolt_per_K": {"300 K": [761, 563, 367, 188], "600 K": [860, 662, 464, 269], "900 K": [901, 703, 504, 307]}, "seebeck_coefficient_with_scattering_by_density_of_states_microvolt_per_K": {"300 K": [666, 468, 274, 101], "600 K": [790, 592, 394, 205], "900 K": [861, 662, 464, 271]}, "conductivity_over_relaxation_time_1e18_per_ohm_m_s": {"300 K": [0.0073, 0.073, 0.72, 6.5], "600 K": [0.0046, 0.046, 0.46, 4.3], "900 K": [0.0035, 0.035, 0.35, 3.4]}, "fermi_level_below_the_valence_band_top_eV": {"300 K": [-0.16, -0.1, -0.04, 0.03], "600 K": [-0.39, -0.28, -0.16, -0.03], "900 K": [-0.65, -0.47, -0.29, -0.11]}, "conductivity_mass_in_electron_masses": {"300 K": [3.9, 3.9, 3.9, 4.4], "600 K": [6.2, 6.2, 6.2, 6.5], "900 K": [8.0, 8.0, 8.1, 8.3]}, "seebeck_mass_in_electron_masses": {"300 K": [7.9, 7.9, 8.0, 8.6], "600 K": [8.5, 8.5, 8.5, 8.5], "900 K": [7.8, 7.8, 7.8, 7.7]}, "highest_power_factor_over_relaxation_time_1e10_W_per_m_K2_s": {"300 K": 23, "600 K": 31, "900 K": 32}, "doping_at_that_power_factor_per_cm3": {"300 K": 1e+21, "600 K": 1e+21, "900 K": 1e+21}, "seebeck_coefficient_at_that_power_factor_microvolt_per_K": {"300 K": 188, "600 K": 269, "900 K": 307}, "gap_of_these_bands_eV": 6.53}, "structure": {"cell": {"a": 7.622}, "sites": [["Zn", "8c", 0.1711, 0.1711, 0.1711], ["B", "12d", 0.25, 0.5, 0], ["O", "24g", 0.1429, 0.1429, 0.425], ["S", "2a", 0, 0, 0]], "relaxed_in": "r²SCAN", "starting_structure": "a measured one from the Crystallography Open Database"}, "ground_state": {"method": "r²SCAN", "program": "dft", "energy_above_hull_meV_per_atom": 0, "magnetic_order": "none"}, "notes_on_the_results": {"notes": ["HSE06's levels were calculated at every k-point. A rough fit to them, from r²SCAN's bands, served only to choose the first of those k-points.", "The bands have a gap of 6.53 eV, against a gap of 5.36 eV in r²SCAN with spin–orbit coupling.", "Within 0.3 eV of their top, the valence bands have maxima at Γ (one valley, shared by 2 bands), at Γ (one valley, 0.02 eV lower), at P (2 valleys, 0.12 eV lower), at N (6 valleys, 0.14 eV lower) and further off at other points. Valleys with a barrier of under 15 meV between them count as one. Where two bands cross, the interpolation can make the crossing look like a valley.", "The sums count the calculated bands' states within 1.2 eV of the band edges, with BoltzTraP2's limit on the Fermi function's argument (fd._FD_XMAX) set to 60. For the second set, our script finds the mean squared velocity at each energy in bins of 0.005 meV, on up to eight randomly shifted k-meshes.", "BoltzTraP2 interpolated the bands from 48 k-points that symmetry leaves distinct, and misses further points near the edges by about 2 meV. As a check, the sums were repeated with those further points in the interpolation, with other random shifts. That changes the given tables of Seebeck coefficients and conductivities by 2% or less, with a coefficient's size taken as at least 86 μV/K and at most 500.", "The highest power factor is sought among the dopings of 10¹⁷ to 10²¹ per cm³ that give the coefficient the carriers' own sign, and leave the Fermi level within 0.5 eV of the gap. At 300, 600 and 900 K it is still rising at one of those limits."]}, "run_times": {"this_property": ["r²SCAN+SOC single point with band energies, 5 runs (23 atoms, 4×4×4 k-mesh): from 12 s (bands at 6 k-points) to 40 s (bands at 53 k-points) on 16 vCPUs, summing to 1.9 min.", "Gaussian-process model of a hybrid's correction to the bands, 4 runs: 1 to 2 s each on 4 vCPUs (AMD EPYC), summing to 6 s.", "HSE06+SOC single point with band energies, 5 runs (23 atoms, 3×3×3 k-mesh, light settings): from 4.3 min (bands at 9 k-points) to 46 min (bands at 72 k-points) on 16 vCPUs, summing to 64 min.", "BoltzTraP2, band interpolation and Boltzmann transport, 2 runs (23 atoms, 24 bands): 88 s (72 irreducible k-points) and 1.7 min (48 irreducible k-points) on 4 vCPUs (Intel Xeon).", "BoltzTraP2, band interpolation and search for valleys (23 atoms, 24 bands, 48 irreducible k-points): 5 s on 4 vCPUs (Intel Xeon).", "Together these used 18 vCPU-hours."]}}